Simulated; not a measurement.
{"formula": "Ba3V2O8", "space_group": "R-3m", "property": "an insulator's quasiparticle gap, as photoemission measures it", "method": {"name": "G₀W₀, starting from the crystal as relaxed in r²SCAN", "program": "dft", "settings": {"start": "r²SCAN"}, "as_run": ["G₀W₀ from r²SCAN, by the DFT code, on the structure that r²SCAN relaxed in the DFT code, with the screening's full dependence on frequency and without spin–orbit coupling or phonons."], "by_quantity": ["band gap, least direct gap: G₀W₀ from r²SCAN"], "in_general": "One step of many-body perturbation theory corrects a starting functional's band edges for screened exchange and correlation. Excitons, phonons and spin–orbit coupling, which usually lower absorption edges, are left out. Started from r²SCAN it averaged 0.1 eV above 24 simple solids' measured gaps, and started from HSE06 0.3, scattering by 0.2. Those tests extrapolated the basis, where this calculation takes the DFT code's correction for it, and their errors needn't hold where compact d or f levels form a band edge. The DFT code calculates the quasiparticle levels. Our own scripts extrapolate them in k-points, apply the DFT code's correction for the incomplete basis, interpolate the corrections onto the crystal's denser bands, and for heavy atoms may estimate spin–orbit coupling from its effect in r²SCAN."}, "notes": ["G₀W₀ from r²SCAN, by the DFT code, on the structure that r²SCAN relaxed in the DFT code, with the screening's full dependence on frequency and without spin–orbit coupling or phonons."], "caution": "Some of these results are doubtful; see the notes after them.", "structure": {"cell": {"a": 5.79, "c": 21.344}, "sites": [["Ba", "3a", 0, 0, 0], ["Ba", "6c", 0, 0, 0.2051], ["V", "6c", 0, 0, 0.4072], ["O", "6c", 0, 0, 0.3276], ["O", "18h", 0.161, 0.839, 0.5657]], "relaxed_in": "r²SCAN", "starting_structure": "a measured one from the Crystallography Open Database"}, "values": {"band_gap_by_G₀W₀_from_r²SCAN_in_eV": 5.93, "least_direct_gap_by_G₀W₀_from_r²SCAN_in_eV": 6.13, "excess_of_the_least_direct_gap_over_the_band_gap_by_G₀W₀_from_r²SCAN_in_eV": 0.19}, "notes_on_the_results": {"notes": ["Band gap by G₀W₀: 5.93 eV, indirect, from the zone-boundary point k = (0, 0, 1.5) to the zone-boundary point k = (0.5, 0, 0.5). The least direct gap is 6.13 eV, at the zone-boundary point k = (0.5, 0, 0.5). Here k is in the reciprocal axes of the conventional cell.", "In r²SCAN, G₀W₀'s two edge states lie 4.19 eV apart. With bare exact exchange in place of r²SCAN's exchange and correlation they would lie 16.3 eV apart, so screening takes back 10.3 eV. The quasiparticles' weights Z are 0.75 at the top and 0.76 at the bottom.", "Convergence: 32 k-points, with the screening and the empty bands cut off at 100 eV, give an unconverged 6.26 eV between the final edge states. Extrapolating the mesh, from 16 and 32 points, changes that by 0.00 eV. The DFT code's own correction for the incomplete basis, taken from two further runs on that finer mesh, one without it and one with it and with the program's own choice of bands and screening cutoff, changes those states' separation by −0.32 eV. The numerical error is about ±0.25 eV, mostly from the basis. That error's share from the basis isn't measured for this crystal, but is taken as 40% of the correction, and at least 0.25 eV.", "The compact d levels of V converge very slowly with the basis in GW, so where they form a band edge, the gap rests on the DFT code's correction for that basis, and may be off by a few tenths of an eV. But its accuracy isn't established for V, where the error may be larger. Spin–orbit coupling changes r²SCAN's gap by under 0.02 eV."], "on_the_method": {"caveats": ["The compact d levels of V converge very slowly with the basis in GW, so where they form a band edge, the gap rests on the DFT code's correction for that basis, and may be off by a few tenths of an eV. But its accuracy isn't established for V, where the error may be larger.", "The numerical error is about ±0.25 eV, mostly from the basis. That error's share from the basis isn't measured for this crystal, but is taken as 40% of the correction, and at least 0.25 eV."], "uncertainty_of_the_calculation": {"band gap": "0.25 eV"}}}, "run_times": {"this_calculation": ["G₀W₀@r²SCAN quasiparticle energies with their ground state, 2 runs (13 atoms, 521 bands, 100 eV screening cutoff): 19 s (16 k-points) and 32 s (32 k-points) on 4 vCPUs (AMD EPYC).", "G₀W₀@r²SCAN quasiparticle energies without the basis correction, with their ground state (13 atoms, 32 k-points, 521 bands, 100 eV screening cutoff): 44 s on 4 vCPUs (Intel Xeon).", "G₀W₀@r²SCAN quasiparticle energies with the basis correction, with their ground state (13 atoms, 32 k-points, 340 bands, 100 eV screening cutoff): 41 s on 4 vCPUs (Intel Xeon).", "r²SCAN single point with band energies (13 atoms, 4×4×4 k-mesh, bands at 4 k-points): 6 s on 4 vCPUs (AMD EPYC).", "r²SCAN+SOC single point with band energies (13 atoms, 4×4×4 k-mesh, with a search for the band edges over many further k-points): 6 s on 16 vCPUs (AMD EPYC).", "Together these used 11 vCPU-minutes."]}}